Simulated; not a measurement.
{"what": "Modifying a surface, as before an etch: added Cl, on bare Al(110)", "coverage": "8 Cl atoms in the cell, which is 8.9 per nm², or 1 for each (1×1) cell of the unreconstructed face", "series": "The coverage changes, through 1, 2, 4, 6, 8, 12 and 16 in the cell.", "method": "Plane-wave PAW DFT in our DFT code, with a smooth cutoff centred on 570 eV, a shifted 3×4 mesh, a dipole correction, and Gaussian smearing of 0.2 eV, extrapolated to zero. Slabs and gases were relaxed in r²SCAN+rVV10. RPBE and rev-vdW-DF2 are single points on the r²SCAN+rVV10 structures and lattice, and of those only rev-vdW-DF2 has dispersion. The cell keeps the untreated lattice, so a modified layer can be strained. Energies have no zero-point, thermal or spin–orbit terms, and none is a barrier. Each slab's energy had a search for lower electronic states, spin-polarised ones included. Each gas is the lowest of a few shapes, in each functional's own lowest spin, which needn't be the measured ground state.", "starting_surface": "Al₆₄, over 90.0 Å². The slab was cut from the bulk crystal, with 8 atomic layers. The lowest 3 are held at the bulk's places.", "search": "Basin hopping with short anneals, on the learned potentials PET-MAD-XS and PET-MAD-S (1.6), which have no spin, tried 11,286 structures, with the added atoms on the surface, in its bonds and beneath it. From the lowest, 400 more were tried on another learned potential. The lowest structures at a lower coverage (repeated at other sites) and with other added elements were also tried here, first on a learned potential. The surface's own atoms could move, but none was added or lost. A structure didn't count if a molecule had come off, if two like added atoms had bonded, if one lay among the held atoms, or if it stood over 6 Å above the starting top. DFT calculated 20 of them and relaxed 12, with PET-MAD-S choosing the optimiser's steps. DFT ranked them without spin, apart from the few that had a search for lower states. The lowest in this cell needn't be the real surface's form, nor one that it can reach.", "known_errors": "This kind's check against measurements passed for structures, and missed for energies and levels. In r²SCAN+rVV10, 25 bond lengths of adatoms on metals, Si and Ge were off by a mean 1.3% (0.03 Å), and the commonest site was right in all 30 layers, though for I on Ni(100) the lowest structure was a rebuilt one, and not the measured overlayer. It overbound H, O, Cl and I on metals by a mean 12% of the bond to the free atom (0.41 eV in 14 cases, against a mark of 8%), and by 28% in the four with a halogen. On those 14, rev-vdW-DF2 erred by 12% and RPBE by 5%. They take the lowest calculated coverage, which can be below the measured one. In r²SCAN+rVV10, eight changes of a work function, ionisation energy or electron affinity were off by a mean 38% (0.51 eV, against a mark of 25%), and 11 of 12 measured signs were right. The largest error was 87% (2.6 eV), for O on diamond, where the search found a rebuilt layer that the real surface needn't have. Against nine measured enthalpies of reactions among main-group gases, the bare electronic energies were off by a mean 2% (0.16 eV) in r²SCAN+rVV10, 8% in RPBE, 5% in rev-vdW-DF2 and 2% in HSE06. Against four of tungsten's fluorides, which also lack spin–orbit coupling, r²SCAN+rVV10 overbound by a mean 7% (0.9 eV). Removal energies haven't been checked against measurements, and aren't etch rates. They can jump by several eV between coverages, with how well the hole heals. Of about 1,600 whose remaining atoms another calculation also reached, a fifth were over 10% lower with the rest in its lowest known form. RPBE's removal energies can be far below the others'. In one test each on Si, TiN and HfO₂, relaxing the slabs in RPBE at its own volume raised them by 1, 5 and 19% (up to 0.65 eV), which closed under a fifth of that difference. A second search, twice as hard and from another seed, ended over 0.05 eV a cell above or below the first in 3 of 78 plain overlayers, and in 33 of 76 rebuilt layers. Those 33 differed by a median 3% of the mean reaction energy (0.04 eV), and four by over 10%. On the same structures and one k-point, VASP differed from our DFT code by a mean 0.7% in both 173 reaction energies (0.01 eV) and 100 removal energies (0.03 eV). Lower structures can still have been missed. A rebuilt layer's shift of levels depends on the structure that its search ended in, which all the methods share. In 76 such layers a second search moved it by a mean 22% (0.24 eV) in r²SCAN+rVV10, and by up to 2 eV, with a change of sign. It moved 78 plain overlayers' shifts by a mean 4%, and seven of those by 0.05 to 0.5 eV.", "lowest_structure_in_r²SCAN+rVV10": "Back bonds broken in the cell: 13. Added atoms that lie beneath a neighbour: 1. Atoms other than H, N, O, S and halogens that lie over 1.2 Å from the starting places that they best match: 2 Al (up to 4.5 Å; 2 lifted by over 1.5 Å, and at most 3.0). New bonds among the surface's own atoms: 1 Al–Al.", "reaction_energies_eV (negative is downhill)": [{"reaction": "1/2 Cl₂(g) → Cl(surface)", "mean_from_the_starting_surface": {"r²SCAN+rVV10": -2.47, "RPBE": -2.01, "rev-vdW-DF2": -2.3}, "methods_on_its_sign": "they agree", "mean_from_6_to_8_in_the_cell": {"r²SCAN+rVV10": -2.41, "RPBE": -2.02, "rev-vdW-DF2": -2.32}}, {"reaction": "Cl(g) → Cl(surface)", "mean_from_the_starting_surface": {"r²SCAN+rVV10": -3.78, "RPBE": -3.31, "rev-vdW-DF2": -3.71}, "methods_on_its_sign": "they agree"}, {"reaction": "HCl(g) → Cl(surface) + 1/2 H₂(g)", "mean_from_the_starting_surface": {"r²SCAN+rVV10": -1.51, "RPBE": -1.11, "rev-vdW-DF2": -1.44}, "methods_on_its_sign": "they agree"}], "taking_off_an_atom": {"about": "The energy to take one atom of the surface into the gas, alone or with ligands from within 5 Å. PET-MAD-S ranked up to 12 unlike atoms that have enough within that reach, mostly with only their own and the nearest others, and DFT relaxed what the easiest of those left behind. That had no further search, so each value is an upper bound on its reaction's energy in this cell. A lone atom was taken from a modified site. Bonds and moves are net changes, since a like atom can drop into the hole. Only these products were tried.", "from_this_surface": [{"leaves_as": "AlCl₂(g)", "its_unpaired_electrons_in_r²SCAN+rVV10": 1, "energy_eV": {"r²SCAN+rVV10": 2.56, "RPBE": 1.52, "rev-vdW-DF2": 2.37}, "methods_on_the_sign": "they agree", "bonds_cut": {"Al–Al": 1, "Al–Cl": 2}, "net_bonds_gained_by_the_rest": {"Al–Cl": 1}, "its_ligands": "It had 2 of its 2 ligands already.", "atoms_tried": 8, "largest_move_of_the_rest_Å": 1.72}, {"leaves_as": "AlCl(g)", "its_unpaired_electrons_in_r²SCAN+rVV10": 0, "energy_eV": {"r²SCAN+rVV10": 2.29, "RPBE": 1.32, "rev-vdW-DF2": 1.86}, "methods_on_the_sign": "they agree", "bonds_cut": {"Al–Al": 1, "Al–Cl": 2}, "net_bonds_gained_by_the_rest": {"Al–Cl": 2}, "its_ligands": "It had 1 of its 1 ligand already.", "atoms_tried": 8, "largest_move_of_the_rest_Å": 1.73}, {"leaves_as": "AlCl₃(g)", "its_unpaired_electrons_in_r²SCAN+rVV10": 0, "energy_eV": {"r²SCAN+rVV10": 1.44, "RPBE": 0.2, "rev-vdW-DF2": 1.28}, "methods_on_the_sign": "they agree", "bonds_cut": {"Al–Al": 1, "Al–Cl": 2}, "net_bonds_gained_by_the_rest": {"Al–Cl": 1}, "its_ligands": "It had 3 of its 3 ligands already.", "atoms_tried": 8, "largest_move_of_the_rest_Å": 1.31}], "from_the_starting_surface": [{"leaves_as": "Al(g)", "its_unpaired_electrons_in_r²SCAN+rVV10": 1, "energy_eV": {"r²SCAN+rVV10": 3.92, "RPBE": 3.27, "rev-vdW-DF2": 3.48}, "methods_on_the_sign": "they agree", "bonds_cut": {"Al–Al": 7}, "atoms_tried": 3, "largest_move_of_the_rest_Å": 0.09}]}, "the_modified_layer": {"about": "All in r²SCAN+rVV10, as means over each group. For the surface's own atoms, two numbers are the values before and after the modification. Bonds are judged by distance. A back bond joins two of the starting surface's atoms, other than H and terminal groups, and counts as broken once it's 25% longer or another atom has gone into it. ICOHP (more negative for a stronger covalent bond, and not a bond energy) and the bond order ICOBI come from our DFT code's own, still provisional projection, and compare only between bonds of the same elements. Bader's charges are left out where their basins are in doubt. Löwdin's depend on the projection, and show only trends.", "added_atoms": [{"atoms": "4 Cl, bonded to 1 Al", "height_over_those_Å": 1.75, "Bader_charge_e": -0.82, "Löwdin_charge_e": -0.26, "Cl–Al": {"length_Å": 2.103, "range_Å": [2.07, 2.13], "ICOHP_eV": -7.2, "ICOBI": 0.91}}, {"atoms": "3 Cl, bonded to 2 Al", "height_over_those_Å": 1.02, "Bader_charge_e": -0.87, "Löwdin_charge_e": -0.15, "Cl–Al": {"length_Å": 2.313, "range_Å": [2.21, 2.51], "ICOHP_eV": -4.54, "ICOBI": 0.55}}, {"atoms": "1 Cl, bonded to 1 Al, with at least one of those over 0.6 Å above it", "height_over_those_Å": -1.77, "Bader_charge_e": -0.85, "Löwdin_charge_e": -0.24, "Cl–Al": {"length_Å": 2.134, "ICOHP_eV": -6.45, "ICOBI": 0.78}}], "lowest_and_highest_added_atom_over_the_starting_top_Å": [1.23, 4.64], "mean_distance_to_the_nearest_like_added_atom_Å": {"Cl": 3.49}, "the_surface's_atoms": [{"atoms": "4 Al, bonded to 1 Cl of the added atoms", "rise_Å": 0.01, "Bader_charge_e": [-0.07, 0.52], "change_of_Löwdin_charge_e": 0.21, "back_bonds_an_atom": {"before": 7.0, "kept": 6.5, "broken": 0.5}, "kept_back_bonds": {"to": "Al", "length_Å": [2.787, 2.798], "ICOHP_eV": [-2.17, -2.13], "ICOBI": [0.363, 0.328]}}, {"atoms": "1 lifted Al, bonded to 3 Cl of the added atoms", "rise_Å": 2.43, "Bader_charge_e": [-0.07, null], "change_of_Löwdin_charge_e": 0.62, "back_bonds_an_atom": {"before": 7.0, "kept": 0.0, "broken": 7.0, "new": {"Al": 1.0}}}, {"atoms": "1 lifted Al, bonded to 4 Cl of the added atoms", "rise_Å": 3.0, "Bader_charge_e": [-0.07, 2.47], "change_of_Löwdin_charge_e": 0.84, "back_bonds_an_atom": {"before": 7.0, "kept": 0.0, "broken": 7.0}}], "broken_back_bonds_in_the_cell": 13}, "levels_eV": {"work_function_before_and_after": {"r²SCAN+rVV10": [4.18, 5.32], "RPBE": [4.03, 5.17], "rev-vdW-DF2": [4.26, 5.39]}, "its_change": {"r²SCAN+rVV10": 1.14, "RPBE": 1.14, "rev-vdW-DF2": 1.13}}, "other_structures": {"others_that_r²SCAN+rVV10_relaxed_to_within_0.01_to_0.2_eV_a_cell": 3, "some_with_other_sites_or_bonds (which needn't be the next lowest)": [{"r²SCAN+rVV10_energy_above_this_one_eV_a_cell": 1.08, "added_atoms": "8 Cl bonded to 2 Al. Broken bonds of the surface's own: 0."}]}, "structure": {"about": "Relaxed in r²SCAN+rVV10, in Cartesian Å, and without its 40 deepest atoms.", "cell": [[11.281, 0.0, 0.0], [0.0, 7.977, 0.0], [0.0, 0.0, 29.0]], "added": ["Cl 11.13 3.40 16.45", "Cl 8.57 6.15 15.49", "Cl 8.31 1.64 15.49", "Cl 0.11 0.59 14.28", "Cl 5.67 7.84 14.21", "Cl 6.13 3.97 13.86", "Cl 2.24 3.96 13.82", "Cl 9.90 3.56 13.04"], "others": ["Al 10.30 2.44 14.81", "Al 7.94 7.72 14.25", "Al 5.59 7.96 11.86", "Al 0.07 0.04 11.84", "Al 5.62 3.98 11.80", "Al 2.84 3.98 11.78", "Al 8.53 7.96 11.77", "Al 2.81 7.97 11.71", "Al 9.90 2.00 10.50", "Al 7.05 1.96 10.49", "Al 4.23 5.98 10.49", "Al 4.24 1.99 10.49", "Al 7.05 5.99 10.49", "Al 1.39 5.99 10.45", "Al 9.92 6.02 10.45", "Al 1.41 2.00 10.42", "Al 8.48 3.98 9.15", "Al 11.26 3.99 9.09", "Al 5.64 7.97 9.01", "Al 5.67 3.98 9.00", "Al 2.81 7.97 9.00", "Al 8.47 0.00 8.98", "Al 2.80 3.99 8.98", "Al 0.01 7.98 8.95"]}, "run_times": ["r²SCAN+rVV10 relaxation of the starting surface in our DFT code, with other functionals' single points (64 atoms): 290 s on 16 vCPUs (AMD EPYC).", "r²SCAN+rVV10 relaxations of a gas in our DFT code, with other functionals' single points, 8 runs (1 to 4 atoms): 29 to 1,596 s each on 8 vCPUs (AMD EPYC, Intel Xeon).", "relaxations with the treatment undone, on the learned potential PET-MAD-S (1.6): 43 s on 32 vCPUs (AMD EPYC 9755).", "r²SCAN+rVV10 relaxations of the surfaces that products leave behind, in our DFT code, with other functionals' single points, 3 runs (63 to 70 atoms): 495 to 968 s each on 32 vCPUs (AMD EPYC, AMD EPYC 9755, Intel Xeon).", "basin hopping on the learned potentials PET-MAD-XS and PET-MAD-S (1.6), 2 runs (72 atoms): 1,025 to 1,110 s each on 16 vCPUs (Intel Xeon).", "random changes to structures, with no calculation, 2 runs: 6 s each on 4 vCPUs (AMD EPYC, Intel Xeon).", "relaxations with a learned potential, and not DFT, 4 runs (72 atoms): 1 to 34 s each on one shared H100.", "r²SCAN+rVV10 relaxations of a coverage's candidates in our DFT code, with other functionals' single points (72 atoms): 2,795 s on 32 vCPUs (Intel Xeon)."]}